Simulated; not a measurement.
{"formula": "CsAsCl4", "space_group": "P2_1", "property": "refractive index and optical absorption", "method": {"name": "r²SCAN+rVV10 by independent particles, moved to HSE06's gap, without excitons, local fields, phonons or spin–orbit coupling", "program": "dft", "known_error": "In our tests on 54 crystals with direct gaps over 1.2 eV, it missed the refractive index measured below the gap by 3% on average, while Abbe numbers were about a quarter too high, and absorption near the edge was often only half the measured."}, "notes": ["Local fields, which are strong in a molecule or a molecular ion, would lower the index most along its bonds, and can halve the birefringence.", "The onsets share the error of HSE06's gap. In our tests on 150 semiconductors to which it gave 1 to 4 eV, HSE06 missed the measured gap by 0.3 eV on average, and was up to about 1 eV too narrow in ionic ones.", "Coordinates of k are in the reciprocal axes of the conventional cell.", "The remaining notes are on the crystal's structure and ground state.", "The gap of a halide in r²SCAN+rVV10 is typically 25 to 35% too narrow, by our tests."], "caution": "The crystal's structure or ground state is in some doubt; see the notes after the results.", "structure": {"cell": {"a": 7.389, "b": 5.496, "c": 9.466, "beta": 99.87}, "sites": [["Cs", "2a", 0.047, 0, 0.2732], ["As", "2a", 0.5125, 0.9863, 0.7865], ["Cl", "2a", 0.1943, 0.9989, 0.6429], ["Cl", "2a", 0.1788, 0.4974, 0.0748], ["Cl", "2a", 0.3706, 0.4995, 0.4117], ["Cl", "2a", 0.4934, 0.5836, 0.8132]], "relaxed_in": "r²SCAN+rVV10", "starting_structure": "a calculated one from the Open Quantum Materials Database"}, "values": {"refractive_index_at_long_wavelengths": 1.85, "electronic_permittivity": 3.43, "refractive_index_at_589_nm": 1.91, "refractive_index_at_589_nm_by_polarisation": {"at 24° from c": 1.79, "along b": 1.89, "at 34° from a": 2.04}, "birefringence_at_long_wavelengths": 0.204, "birefringence_at_589_nm": 0.242, "abbe_number": 20, "onset_of_direct_absorption_at_1_per_μm_eV": 3.74, "onset_above_band_gap_eV": 0.01, "onset_of_direct_absorption_at_10_per_μm_eV": 3.74, "direct_absorption_at_589_nm_per_μm": 0, "efficiency_of_an_ideal_solar_cell_0.5_μm_thick_by_direct_absorption_percent": 0.4}, "ground_state": {"method": "r²SCAN+rVV10", "program": "dft", "energy_above_hull_meV_per_atom": 58, "magnetic_order": "none"}, "notes_on_the_results": {"notes": ["Every transition is moved up by 0.69 eV, which makes the least direct gap 3.74 eV, as in HSE06. That is also its band gap, to within 0.02 eV.", "The transition across r²SCAN+rVV10's least direct gap, at a point near k = (0.28, 0.5, 0.22), is weak: its Kane energy 2|p|²/m is 0.98 eV, as a mean over polarisations. Several states lie at each end, and the Kane energy is summed over those at one end. The first transition at that point whose mean Kane energy is 1 eV or more lies 1.58 eV higher. But absorption is strong just above that gap, so the transition across the least direct gap doesn't describe the edge.", "Some polarisation reaches 1 per μm at 3.74 eV, and at 4.41 eV all of them do, a spread of 0.67 eV. The first polarisation lies along b and the last at 25° from c, 90° apart.", "Up to 11 eV, the mean ε₂, smoothed by 0.1 eV, has 5 peaks, of which the lowest in energy and the most prominent are 1.3 at 3.8 eV, 7.1 at 5.5 eV, 3.0 at 6.5 eV and 3.9 at 9.1 eV.", "The remaining notes are on the crystal's structure and ground state.", "The crystal's relaxation moved far from the starting structure."]}, "run_times": {"this_property": ["HSE06 single point with band energies (12 atoms, 18 k-points, bands at 7 k-points): 13 s on 16 vCPUs (AMD EPYC).", "r²SCAN+rVV10 single point with independent-particle optics (12 atoms, 48 k-points, 118 bands, k·p interpolation between the k-points): 88 s on 4 vCPUs (Intel Xeon).", "r²SCAN+rVV10 single point with independent-particle optics (12 atoms, 48 k-points, 1 k-point for the optics, 28 empty bands): 72 s on 4 vCPUs (Intel Xeon).", "Together these used 14 vCPU-minutes."]}}